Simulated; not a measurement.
{"formula": "ScMgNi10", "space_group": "Pmmm", "property": "relaxed structure and formation energy", "method": {"name": "r²SCAN", "program": "dft", "known_error": "On magnetic metals in our tests, it missed measured formation enthalpies by 0.08 eV per atom and volumes by 2% on average. Its competing phases and elements may have used any of our builds. Put on one zero, their energies agreed within 0.13 meV per atom in nine of ten, but about one magnetic run in fifty ended in another state."}, "notes": ["A learned potential took the relaxation's first steps, and DFT finished it. No distortion of lower symmetry was looked for, except any that an order of spins or orbitals brings, so the crystal may be unstable against one.", "The hull is built from a list of measured and predicted phases of these elements, in the same method. Most of those were relaxed by a learned potential and then loosely by DFT, which in a few left the potential's cell as it was.", "In our tests the cohesive energies of 22 transition metals missed by 0.4 eV per atom on average, and a compound carries its elements' errors in proportion.", "The states at the Fermi level are averaged over about 0.1 eV.", "A label such as Ni1 counts that element's sites, in the structure's order.", "The formation energy is relative to hcp Sc (ferromagnetic in r²SCAN, unlike the real metal; the moments lower that metal by about 40 meV per Sc atom), hcp Mg and ferromagnetic fcc Ni.", "Our list of phases has no other structure of this formula, so none was compared.", "r²SCAN can give a metal moments that are too large, or that the real one lacks, and can choose the wrong order."], "structure": {"cell": {"a": 3.924, "b": 4.695, "c": 8.115}, "sites": [["Sc", "1a", 0, 0, 0], ["Mg", "1g", 0, 0.5, 0.5], ["Ni", "1d", 0.5, 0, 0.5], ["Ni", "1f", 0.5, 0.5, 0], ["Ni", "2q", 0, 0, 0.3341], ["Ni", "2r", 0, 0.5, 0.1679], ["Ni", "4v", 0.5, 0.2493, 0.2491]], "relaxed_in": "r²SCAN", "before_relaxation": {"source": "a calculated one from the Alexandria database", "space_group": "Pmmm", "cell": {"a": 3.979, "b": 4.74, "c": 8.173}, "sites": [["Sc", "1a", 0, 0, 0], ["Mg", "1g", 0, 0.5, 0.5], ["Ni", "1d", 0.5, 0, 0.5], ["Ni", "1f", 0.5, 0.5, 0], ["Ni", "2q", 0, 0, 0.3335], ["Ni", "2r", 0, 0.5, 0.1673], ["Ni", "4v", 0.5, 0.2493, 0.2492]]}}, "values": {"formation_energy_eV_per_atom": -0.119, "energy_above_hull_meV_per_atom": 72, "cohesive_energy_eV_per_atom": 4.47, "band_gap_eV": 0.0, "states_at_fermi_level_per_eV_per_atom": 0.77, "unenhanced_sommerfeld_coefficient_mJ_per_K2_per_mol_of_atoms": 1.83, "density_g_per_cm3": 7.29, "volume_Å3_per_atom": 12.46, "magnetic_order": "ferromagnetic", "kind_of_order_is_decided_in_this_method": true, "net_moment_μB_per_formula_unit": 4.52, "dimensions_of_bonding": 3, "is_polar": false, "nearest_neighbours_Å": {"Ni–Ni": 2.34, "Mg–Ni": 2.7, "Sc–Ni": 2.71}, "neighbours": {"Sc": "18 Ni (6 at 2.71, 8 at 3.05 and 4 at 3.06 Å)", "Mg": "18 Ni (2 at 2.70, 4 at 2.71 and 12 at 3.06 Å)", "Ni1": "8 Ni (4 at 2.35 and 4 at 2.38 Å) and 4 Mg at 3.06 Å [distorted icosahedron]", "Ni2": "8 Ni (4 at 2.34 and 4 at 2.39 Å) and 4 Sc at 3.06 Å [distorted icosahedron]", "Ni3": "9 Ni (6 at 2.38 to 2.39 and 3 at 2.69 to 2.71 Å), 2 Mg at 2.71 Å and 1 Sc at 2.71 Å", "Ni4": "9 Ni (6 at 2.38 to 2.39 and 3 at 2.71 to 2.73 Å), 1 Mg at 2.70 Å and 2 Sc at 2.71 Å", "Ni5": "8 Ni at 2.34 to 2.39 Å, 2 Sc at 3.05 Å and 2 Mg at 3.06 Å [distorted icosahedron]"}, "shortest_distances_of_other_pairs_Å": {"Sc–Sc": 3.92, "Mg–Mg": 3.92}, "lowest_mixture_of_other_formulas": [{"formula": "ScMgNi4", "space_group": "F-43m", "share_of_atoms": 0.5, "formation_energy_eV_per_atom": -0.381, "structure_is_by_analogy": true}, {"formula": "Ni", "share_of_atoms": 0.5}], "energy_above_that_mixture_meV_per_atom": 72}, "run_times": {"relaxation_and_ground_state": ["The learned potential PET-OMat, first guess at the structure, which DFT may not use (12 atoms): 9 s on 4 vCPUs (AMD EPYC).", "r²SCAN single point, 2 runs (12 atoms): 17 s (320 k-points, light settings) and 19 s (72 k-points, spin-polarised) on 4 vCPUs (Intel Xeon).", "r²SCAN single point, 29 runs (spin-polarised): from 6 s (12 atoms, 320 k-points, light settings) to 2.6 min (24 atoms, 300 k-points) on 16 vCPUs, summing to 19 min.", "r²SCAN relaxation, 2 runs (spin-polarised, 5 steps): 13 s (12 atoms, 252 k-points) and 99 s (24 atoms, 300 k-points) on 16 vCPUs (AMD EPYC).", "r²SCAN single point, 8 runs (spin-polarised, light settings): from 57 s to 30 min (both of those: 24 atoms, 160 k-points) on 16 vCPUs, summing to 42 min.", "r²SCAN single point with band energies (12 atoms, 600 k-points, bands at 270 k-points, spin-polarised): 26 s on 16 vCPUs (AMD EPYC).", "Together these used 17 vCPU-hours."]}}